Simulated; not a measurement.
{"material": "ZrO2 with Sr on 3.12% of the cation sites, compensating vacancies on 1.56% of the O sites and uncompensated vacancies on 1.56% of the O sites, stress-free", "series": ["ZrO2 with 1 Sr on cation sites, 1 anion vacancy and n uncompensated anion vacancies, in a cell of 32 formula units, stress-free: the number n changes", "Fluorite oxides with 1 Sr on cation sites, 1 anion vacancy and 1 uncompensated anion vacancy, in a cell of 32 formula units, stress-free: the host changes", "ZrO2 with 1 X on cation sites, 1 anion vacancy and 1 uncompensated anion vacancy, in a cell of 32 formula units, stress-free: the element X changes"], "method": "Plane-wave PAW DFT in our DFT code, with static nuclei, in a neutral periodic cell of 32 formula units, Zr31SrO62. Structures were searched with the learned potential PET-MAD, which also proposed the steps, and relaxed on r²SCAN+rVV10's forces at the k-point (¼, ¼, ¼). Values in r²SCAN, PBEsol and LDA are each relaxed again in that functional, on its own lattice, and HSE06's are single points on the r²SCAN+rVV10 structures. Energies, gaps and charges are taken on four k-points that include Γ, after a search for lower electronic states, which also tries spin in the main method, and in the others if the gap is narrow. A gap is between the last filled and the first empty level there, a defect's included. The smooth cutoff is centred at 570 eV, or 510 eV in HSE06. The cell's edges are free and its angles held. The polar phase's long axis is a, its polar and spacer layers alternate along b, and its polar axis is c. Space groups are those of the pure oxides. The starting state was tested for a plateau by relaxing its atoms further, towards 0.001 eV/Å, and then its cell if they moved, and any fall of over 0.5 meV per formula unit was kept. The reversed states and any minimum on a route weren't tested so. The cations are in one fixed quasi-random arrangement. Coordinations are Hoppe's effective ones, with their weighted bond lengths. The dopants' and vacancies' sites aren't searched again in the reversed state, so it can differ in energy. Uniform reversal is a climbing elastic band on which the rows of anions along c are held in step, as is the ions' net shift along a and b. The atoms are otherwise free. A barrier is its top over the starting state. That top wasn't tested for a second unstable direction, so a lower way may lie beside it. The polarisation is half the charge that a reversal moves along c, by Berry phases. Those phases, and the images' and the reversed state's energies, are at (¼, ¼, ¼). The steepest slope is the field along c at which the band's own path would run downhill throughout. Nothing is relaxed in a field, so it only estimates the intrinsic coercive field. Real films switch by nuclei and moving walls, at lower fields. The free path holds no atoms, and its barrier depends on the cell's size. It was searched with PET-MAD, on which its way between the saddles rests. The other methods have only the saddle that is highest in the main one. PET-MAD would relax an uncompensated vacancy as a charged one, so it searched with those filled, and DFT refined the summits with them empty. So a path that begins at such a vacancy wasn't looked for.", "known_errors": ["The checks against measurements give mean differences, for r²SCAN+rVV10 unless another method is named. Our marks were set beforehand. A value's is in brackets, and changes between compositions or stresses have to be within 50% of their size, with 80% going the right way.", "The polarisation by the tetragonal route, against spontaneous ones inferred from Y-doped HfO2 films: 12% off on 3 values (mark 20%). This met our marks.", "That polarisation, against √3 times the remanent one of (111) HfO2 films with Ce, Y or Zr: 2.1 times as large on 5 values (mark 20%); the changes are 46% off; 2 of 2 go the right way. This missed our marks. A remanent value counts only the part of a film that is polar and switches.", "The steepest slope of a uniform reversal's energy against its polarisation, on the route where it's least, against the coercive fields along c of (111) HfO2 films with Ce, Y or Zr: 7.7 times as large on 5 values (mark 50%). This missed our marks. Films switch by nuclei and moving walls.", "Barriers have no measured values. Other dopants weren't checked, nor the effects of vacancies or strain.", "VASP's r²SCAN+rVV10 differs by 4% on 22 barriers (of 74 meV per formula unit on average).", "In undoped crystals, on 24 barriers (of 106 meV per formula unit on average), the differences from the RPA are 5% for r²SCAN+rVV10, 7% for r²SCAN, 5% for PBEsol, 9% for LDA and 12% for HSE06.", "The free path is searched twice, the second time harder, and the lower sound one is kept. ", "Our DFT code warns that the Berry phases' mesh is coarse, but 2×2×4 k-points changed 15 polarisations by 0.3% at most.", "Another quasi-random arrangement of the dopants changed 48 uniform barriers by 11% on average, and 37 meV per formula unit at most."], "doubts": ["Some of these results are doubtful; see the notes after them."], "starting_state": {"r²SCAN+rVV10": {"a_b_c_A": [5.277, 5.062, 5.1], "volume_per_cation_site_A3": 34.06, "by_element": {"Sr": {"coordination": 6.2, "bond_A": 2.442, "bader_charge_e": 1.59}, "Zr": {"coordination": 6.5, "bond_A": 2.142, "bader_charge_e": 2.65}, "O": {"coordination": 3.4, "bond_A": 2.144, "bader_charge_e": -1.35}}, "mean_anion_shifts_from_fluorite_A": {"tetragonal_along_a": 0.354, "polar_along_c": 0.283, "antipolar_along_c": 0.281}}, "gap_eV": {"r²SCAN+rVV10": 1.69, "HSE06": 2.34}}, "uniform_reversal": {"by the tetragonal structure": {"motion": "The threefold oxygens go back through their fluorite sites, and the same layers end polar.", "barrier_meV_per_formula_unit": {"r²SCAN+rVV10": 43.9, "r²SCAN": 43.6, "PBEsol": 41.8, "LDA": 40.6, "HSE06": 40.1}, "polarisation_uC_per_cm2": {"r²SCAN+rVV10": 48.1, "r²SCAN": 46.2, "PBEsol": 49.0, "LDA": 50.5}, "steepest_slope_as_a_field_there_and_back_MV_per_cm": {"r²SCAN+rVV10": [8.6, 4.1], "r²SCAN": [9.1, 4.6], "PBEsol": [8.4, 4.6], "LDA": [8.4, 6.6]}, "reversed_state's_energy_meV_per_formula_unit": {"r²SCAN+rVV10": 33.6, "r²SCAN": 31.4, "PBEsol": 29.6, "LDA": 31.3}, "r²SCAN+rVV10": {"tetragonal_minimum": "yes", "anions'_mean_travel_against_the_cations_A": 0.535, "effective_charge_of_an_anion_over_that_travel_e": -1.97, "images": {"charge_switched_uC_per_cm2": [0.0, 6.8, 15.3, 26.2, 32.6, 40.4, 48.1, 57.4, 67.2, 77.8, 82.9, 89.4, 96.2], "energy_meV_per_formula_unit": [0.0, 5.9, 20.9, 29.9, 27.5, 21.0, 17.6, 23.8, 36.7, 43.8, 42.5, 37.2, 33.6], "largest_force_left_eV_per_A": 0.07}}, "top": {"r²SCAN+rVV10": {"a_b_c_A": [5.248, 5.104, 5.109], "volume_per_cation_site_A3": 34.22, "by_element": {"Sr": {"coordination": 6.6, "bond_A": 2.408, "bader_charge_e": 1.59}, "Zr": {"coordination": 6.2, "bond_A": 2.136, "bader_charge_e": 2.65}, "O": {"coordination": 3.2, "bond_A": 2.14, "bader_charge_e": -1.35}}, "mean_anion_shifts_from_fluorite_A": {"tetragonal_along_a": 0.306, "polar_along_c": -0.143, "antipolar_along_c": -0.111}}, "gap_eV": {"r²SCAN+rVV10": 1.58, "HSE06": 2.25}}}, "with the layers changing roles": {"motion": "The spacer layers turn polar as the polar ones turn into spacers. Halfway is the Pbcn structure, or the tetragonal one where the antipolar shift vanishes.", "barrier_meV_per_formula_unit": {"r²SCAN+rVV10": 40.9, "r²SCAN": 39.6, "PBEsol": 39.3, "HSE06": 39.2}, "polarisation_uC_per_cm2": {"r²SCAN+rVV10": 48.3, "r²SCAN": 46.2, "PBEsol": 49.1, "LDA": 50.9}, "steepest_slope_as_a_field_there_and_back_MV_per_cm": {"r²SCAN+rVV10": [8.8, 5.6], "r²SCAN": [8.7, 5.5], "PBEsol": [8.6, 5.4], "LDA": [8.0, 5.7]}, "reversed_state's_energy_meV_per_formula_unit": {"r²SCAN+rVV10": 23.6, "r²SCAN": 22.3, "PBEsol": 22.2, "LDA": 22.6}, "antipolar_shift_near_halfway_A": {"r²SCAN+rVV10": 0.03, "r²SCAN": 0.03, "PBEsol": 0.03, "LDA": 0.02}, "r²SCAN+rVV10": {"anions'_mean_travel_against_the_cations_A": 0.529, "effective_charge_of_an_anion_over_that_travel_e": -2.0, "images": {"charge_switched_uC_per_cm2": [0.0, 3.3, 6.4, 9.7, 12.9, 16.2, 19.5, 22.8, 25.9, 29.0, 33.6, 39.0, 46.1, 53.5, 57.3, 62.3, 67.6, 73.0, 75.7, 79.5, 83.0, 86.5, 89.9, 93.2, 96.5], "energy_meV_per_formula_unit": [0.0, 1.4, 4.8, 10.0, 16.1, 22.0, 27.1, 30.9, 32.9, 33.6, 32.6, 29.5, 26.2, 27.5, 30.2, 34.4, 38.8, 40.9, 40.7, 38.8, 35.6, 31.7, 27.7, 24.7, 23.6], "largest_force_left_eV_per_A": 0.08}}, "top": {"r²SCAN+rVV10": {"a_b_c_A": [5.242, 5.1, 5.107], "volume_per_cation_site_A3": 34.14, "by_element": {"Sr": {"coordination": 6.7, "bond_A": 2.424, "bader_charge_e": 1.59}, "Zr": {"coordination": 6.3, "bond_A": 2.139, "bader_charge_e": 2.65}, "O": {"coordination": 3.2, "bond_A": 2.143, "bader_charge_e": -1.35}}, "mean_anion_shifts_from_fluorite_A": {"tetragonal_along_a": 0.296, "polar_along_c": -0.114, "antipolar_along_c": 0.114}}, "gap_eV": {"r²SCAN+rVV10": 1.48, "HSE06": 2.11}}}, "across the cation planes": {"motion": "The threefold oxygens go on through a plane of cations, by the Pbcm structure. That moves charge the opposite way to the other two routes.", "barrier_meV_per_formula_unit": {"r²SCAN+rVV10": 124.8, "r²SCAN": 137.7, "PBEsol": 127.8, "LDA": 123.1, "HSE06": 158.4}, "polarisation_uC_per_cm2": {"r²SCAN+rVV10": 64.4, "r²SCAN": 66.1, "PBEsol": 64.7, "LDA": 64.7}, "steepest_slope_as_a_field_there_and_back_MV_per_cm": {"r²SCAN+rVV10": [13.6, 13.4], "r²SCAN": [14.7, 14.7], "PBEsol": [14.6, 14.5], "LDA": [13.9, 13.8]}, "reversed_state's_energy_meV_per_formula_unit": {"r²SCAN+rVV10": 7.4, "r²SCAN": 7.2, "PBEsol": 6.5, "LDA": 7.2}, "r²SCAN+rVV10": {"anions'_mean_travel_against_the_cations_A": 0.703, "effective_charge_of_an_anion_over_that_travel_e": -2.01, "images": {"charge_switched_uC_per_cm2": [0.0, 8.2, 19.0, 32.5, 48.2, 65.5, 81.3, 96.5, 110.6, 121.1, 128.9], "energy_meV_per_formula_unit": [0.0, 7.5, 32.1, 70.8, 108.6, 124.5, 111.1, 76.8, 36.9, 13.9, 7.4], "largest_force_left_eV_per_A": 0.08}}, "top": {"r²SCAN+rVV10": {"a_b_c_A": [5.31, 5.019, 4.978], "volume_per_cation_site_A3": 33.16, "by_element": {"Sr": {"coordination": 6.1, "bond_A": 2.449, "bader_charge_e": 1.58}, "Zr": {"coordination": 6.0, "bond_A": 2.126, "bader_charge_e": 2.63}, "O": {"coordination": 3.0, "bond_A": 2.116, "bader_charge_e": -1.34}}, "mean_anion_shifts_from_fluorite_A": {"tetragonal_along_a": 0.371, "polar_along_c": 0.626, "antipolar_along_c": 0.628}}, "gap_eV": {"r²SCAN+rVV10": 1.4, "HSE06": 1.97}}}}, "easiest_uniform_route": {"r²SCAN+rVV10": "with the layers changing roles", "r²SCAN": "with the layers changing roles", "PBEsol": "with the layers changing roles", "HSE06": "with the layers changing roles or by the tetragonal structure (within 2 meV)"}, "lowest_free_path_found": {"search": "PET-MAD relaxed 14 paths, towards 3 reversed states. The one that was kept, by its r²SCAN+rVV10 top, began as the route by the tetragonal structure, taken as a moving front. It has 2 high summits in PET-MAD, of which r²SCAN+rVV10 refined 1.", "barrier_meV_per_formula_unit": {"r²SCAN+rVV10": 33.4, "HSE06": 31.4}, "r²SCAN+rVV10": {"barrier_eV_per_cell": 1.07, "barrier_over_the_lowest_uniform_one": 0.82, "rows_of_oxygen_at_the_top": {"under a fifth of the way": 0, "on their way": 4, "over four fifths of the way": 4}}, "top": {"r²SCAN+rVV10": {"a_b_c_A": [5.231, 5.106, 5.106], "volume_per_cation_site_A3": 34.09, "by_element": {"Sr": {"coordination": 7.5, "bond_A": 2.482, "bader_charge_e": 1.6}, "Zr": {"coordination": 6.3, "bond_A": 2.14, "bader_charge_e": 2.65}, "O": {"coordination": 3.3, "bond_A": 2.144, "bader_charge_e": -1.35}}, "mean_anion_shifts_from_fluorite_A": {"tetragonal_along_a": 0.301, "polar_along_c": -0.105, "antipolar_along_c": -0.07}}, "gap_eV": {"r²SCAN+rVV10": 1.48, "HSE06": 2.12}}}, "changes": {"from": "ZrO2 with Sr on 3.12% of the cation sites and compensating vacancies on 1.56% of the O sites, stress-free", "the barrier to uniform reversal by the tetragonal structure, in meV per formula unit": {"r²SCAN+rVV10": 6.1, "r²SCAN": 7.2, "PBEsol": 5.9, "LDA": 7.3, "HSE06": 5.2, "methods_agree_on_the_sign": "yes"}, "the barrier to uniform reversal with the layers changing roles, in meV per formula unit": {"r²SCAN+rVV10": -3.2, "r²SCAN": -2.5, "PBEsol": -3.2, "LDA": -5.0, "HSE06": -2.5, "methods_agree_on_the_sign": "yes"}, "the barrier to uniform reversal across the cation planes, in meV per formula unit": {"r²SCAN+rVV10": -3.2, "r²SCAN": -1.9, "PBEsol": -4.9, "LDA": -7.1, "HSE06": -0.8, "methods_agree_on_the_sign": "too close to tell"}, "the barrier on the lowest free path found, in meV per formula unit": {"r²SCAN+rVV10": 4.9, "HSE06": 4.6, "methods_agree_on_the_sign": "yes among these, but there is no value in r²SCAN, PBEsol and LDA", "note": "In the other case the free path's top may not be its true saddle."}, "the polarisation that reverses by the tetragonal structure, in μC/cm²": {"r²SCAN+rVV10": 0.1, "r²SCAN": 0.0, "PBEsol": 0.2, "LDA": 0.2, "methods_agree_on_the_sign": "too close to tell"}, "the polarisation that reverses across the cation planes, in μC/cm²": {"r²SCAN+rVV10": -0.1, "r²SCAN": 0.2, "PBEsol": 0.1, "LDA": 0.1, "methods_agree_on_the_sign": "too close to tell"}}, "r²SCAN+rVV10_structure_at_the_top_with_the_layers_changing_roles": {"cell_A": [[10.484, 0.0, 0.0], [0.0, 10.201, 0.0], [0.0, 0.0, 10.215]], "fractional_positions": {"Sr": "0.9962 0.9884 0.0133", "Zr": "0.0128 0.0002 0.5303; 0.9845 0.2471 0.2724; 0.9940 0.2584 0.7802; 0.0086 0.4937 0.0356; 0.0120 0.4892 0.5230; 0.9860 0.7572 0.2803; 0.0171 0.7299 0.7571; 0.2354 0.9936 0.2751; 0.2450 0.9958 0.7766; 0.2580 0.2459 0.0281; 0.2616 0.2550 0.5248; 0.2417 0.4961 0.2781; 0.2460 0.4914 0.7852; 0.2595 0.7541 0.0311; 0.2607 0.7596 0.5277; 0.5079 0.0010 0.0212; 0.5052 0.0003 0.5215; 0.4913 0.2549 0.2737; 0.4962 0.2584 0.7727; 0.5013 0.4996 0.0241; 0.5076 0.4973 0.5245; 0.4929 0.7574 0.2780; 0.5013 0.7522 0.7712; 0.7424 0.0021 0.2723; 0.7384 0.0134 0.7649; 0.7542 0.2532 0.0272; 0.7616 0.2657 0.5266; 0.7409 0.5046 0.2727; 0.7493 0.5074 0.7818; 0.7443 0.7398 0.0363; 0.7619 0.7640 0.5330", "O": "0.1618 0.1134 0.1320; 0.0801 0.1080 0.3743; 0.1761 0.1005 0.6117; 0.1022 0.1163 0.8540; 0.1007 0.3634 0.1522; 0.1473 0.3692 0.4015; 0.1110 0.3647 0.6491; 0.1465 0.3630 0.9020; 0.1670 0.6013 0.1238; 0.0826 0.6105 0.3783; 0.1602 0.6189 0.6419; 0.0930 0.6001 0.8825; 0.1149 0.8474 0.1582; 0.1421 0.8680 0.4038; 0.1131 0.8671 0.6460; 0.1507 0.8530 0.8888; 0.4152 0.1457 0.1228; 0.3339 0.1434 0.3719; 0.4179 0.1479 0.6242; 0.3486 0.1318 0.8807; 0.3512 0.3843 0.1491; 0.3968 0.3852 0.4000; 0.3589 0.3890 0.6491; 0.3964 0.3792 0.8987; 0.4179 0.6432 0.1316; 0.3333 0.6417 0.3804; 0.4157 0.6441 0.6277; 0.3492 0.6308 0.8836; 0.3562 0.8909 0.1462; 0.3913 0.8859 0.4002; 0.3631 0.8862 0.6487; 0.4060 0.8771 0.8975; 0.6543 0.1147 0.1287; 0.5811 0.1070 0.3705; 0.6589 0.1240 0.6235; 0.5959 0.1258 0.8800; 0.6016 0.3799 0.1514; 0.6457 0.3686 0.4003; 0.6110 0.3797 0.6523; 0.6474 0.3817 0.9001; 0.5820 0.6069 0.3719; 0.6611 0.6275 0.6421; 0.6024 0.6314 0.9014; 0.6001 0.8629 0.1420; 0.6452 0.8673 0.3981; 0.6105 0.8790 0.6480; 0.6706 0.8854 0.9009; 0.8909 0.1425 0.1393; 0.8288 0.1432 0.3818; 0.9156 0.1468 0.6263; 0.8445 0.1398 0.8777; 0.8497 0.3843 0.1489; 0.8968 0.3844 0.4008; 0.8593 0.3928 0.6531; 0.8956 0.3913 0.9010; 0.8990 0.6298 0.1365; 0.8268 0.6478 0.3814; 0.9136 0.6389 0.6184; 0.8505 0.6657 0.8755; 0.8452 0.8701 0.1540; 0.8940 0.8887 0.4067; 0.8673 0.8852 0.6723"}}, "notes_on_the_results": {"doubts": ["r²SCAN+rVV10 found no saddle near the free path's top, which was only relaxed across PET-MAD's path, and wasn't relaxed in other functionals."]}, "run_times": ["tighter r²SCAN+rVV10 relaxations of the phases in our DFT code, 4 runs (94 atoms): 68 to 85 s each on 8 vCPUs (AMD EPYC 9755).", "one route's r²SCAN+rVV10 relaxations and elastic bands in our DFT code, with starts and steps from PET-MAD, 3 runs (94 atoms): 1,299 to 8,263 s each on 8 vCPUs (AMD EPYC 9755, Intel Xeon 6975P-C).", "a search for paths with PET-MAD, and its r²SCAN+rVV10 saddles in our DFT code, 2 runs (94 atoms): 1,801 to 2,189 s each on 16 vCPUs (AMD EPYC 9755, Intel Xeon Platinum 8488C).", "r²SCAN+rVV10 single points in our DFT code, with a search for lower electronic states and Bader charges (94 atoms): 3,325 s on 8 vCPUs (AMD EPYC 9755).", "the phases, bands and saddle relaxed again in r²SCAN, in our DFT code, with steps from PET-MAD (94 atoms): 3,858 s on 8 vCPUs (AMD EPYC 9755).", "tighter r²SCAN relaxations of the phases in our DFT code (94 atoms): 237 s on 8 vCPUs (AMD EPYC 9755).", "r²SCAN single points in our DFT code, with a search for lower electronic states (94 atoms): 544 s on 8 vCPUs (AMD EPYC 9755).", "the phases, bands and saddle relaxed again in PBEsol, in our DFT code, with steps from PET-MAD (94 atoms): 2,390 s on 8 vCPUs (AMD EPYC 9755).", "tighter PBEsol relaxations of the phases in our DFT code (94 atoms): 210 s on 8 vCPUs (AMD EPYC 9755).", "PBEsol single points in our DFT code, with a search for lower electronic states (94 atoms): 186 s on 8 vCPUs (AMD EPYC 9755).", "the phases, bands and saddle relaxed again in LDA, in our DFT code, with steps from PET-MAD (94 atoms): 2,492 s on 8 vCPUs (AMD EPYC 9755).", "tighter LDA relaxations of the phases in our DFT code (94 atoms): 213 s on 8 vCPUs (AMD EPYC 9755).", "LDA single points in our DFT code, with a search for lower electronic states (94 atoms): 139 s on 8 vCPUs (AMD EPYC 9755).", "HSE06 single points in our DFT code, with a search for lower electronic states, 2 runs (94 atoms): 32 to 140 s each on one H100.", "r²SCAN+rVV10 single points in our DFT code, with a search for lower electronic states and Berry phases (94 atoms): 2,353 s on 8 vCPUs (AMD EPYC 9755).", "r²SCAN single points in our DFT code, with a search for lower electronic states and Berry phases (94 atoms): 2,557 s on 8 vCPUs (AMD EPYC 9755).", "PBEsol single points in our DFT code, with a search for lower electronic states and Berry phases (94 atoms): 750 s on 8 vCPUs (AMD EPYC 9755).", "LDA single points in our DFT code, with a search for lower electronic states and Berry phases (94 atoms): 646 s on 8 vCPUs (AMD EPYC 9755)."]}